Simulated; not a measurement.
{"formula": "Ca8Au2Sn", "space_group": "C2/m", "property": "optical response and colour of a metal", "method": {"name": "r²SCAN", "program": "dft", "known_error": "In our tests on 21 metals, its reflectance near 633 nm missed the measured one by 4 percentage points in the median, but by 19 to 28 in copper, TiN and AuAl₂, and in an earlier test by 38 in VN."}, "notes": ["The spectrum is that of independent particles, without local fields or spin–orbit coupling. The free electrons' damping isn't calculated, but taken as 0.1 eV. The transitions between bands are smeared by 0.1 eV, and their lifetimes, which would smooth peaks and dips, are left out.", "A reflectance is a flat surface's at normal incidence, and the colour is that of its mirror reflection in daylight. They and ε are means over polarisations. The film is free-standing and has that mean ε, and the sunlight is AM1.5G. The sphere is far smaller than the wavelength, and a value for a range is a mean over photon energy.", "The lowest plasmon is taken as the first energy at which ε₁ rises through zero with an ε₂ under 2, or under 5 if that zero is sharp. The strongest peak of energy loss can lie far higher. Over 8 eV ε₁ often grazes zero, so the plasmon can be many eV wide, and another zero could have counted. Its energy hasn't been tested against measurement."], "values": {"unscreened_plasma_energy_of_free_electrons_eV": 2.14, "least_unscreened_plasma_energy_over_polarisations_eV": 1.9, "polarisation_of_plasmon_and_onset": "in the direction in which the crystal conducts best", "lowest_plasmon_eV": 10.37, "interband_onset_eV": null, "reflectance_percent": {"450 nm": 53, "550 nm": 55, "633 nm": 61, "650 nm": 61}, "permittivity_at_633_nm": {"ε1": -6.8, "ε2": 12}, "interband_ε2": {"0.5 eV": 48, "0.75 eV": 46, "1 eV": 35, "1.25 eV": 25, "1.5 eV": 20, "2 eV": 11, "3 eV": 5.2, "5 eV": 3.6}, "plasmonic_quality_−ε1/ε2_at_633_nm": 0.57, "colour_CIELAB": {"L*": 79, "a*": 5, "b*": 4, "C*": 6}, "sunlight_absorbed_by_an_opaque_piece_percent": 41, "daylight_through_a_10_nm_film_percent": 42, "width_of_hyperbolic_range_eV": 0.0, "absorption_of_a_small_sphere_in_water_um2_per_um3": {"400 to 700 nm": 35, "700 to 1350 nm": 6.2}, "mean_interband_ε2_from_800_to_2500_nm": 34}, "structure": {"cell": {"a": 9.345, "b": 13.832, "c": 5.608, "beta": 104.17}, "sites": [["Ca", "4g", 0, 0.2405, 0], ["Ca", "4i", 0.3757, 0, 0.1938], ["Ca", "8j", 0.195, 0.1311, 0.5833], ["Au", "4h", 0, 0.3163, 0.5], ["Sn", "2a", 0, 0, 0]], "relaxed_in": "r²SCAN", "starting_structure": "a calculated one from the Alexandria database"}, "ground_state": {"method": "r²SCAN", "program": "dft", "energy_above_hull_meV_per_atom": 73, "magnetic_order": "none"}, "notes_on_the_results": {"notes": ["The free electrons' plasma energy is 2.14 eV (2.4 along b, 2.2 at 7° from a and 1.9 nearly perpendicular to the ab plane). The plasmon is given for light polarised in the direction in which the crystal conducts best. That polarisation's ε₁ first rises through zero at 0.42 eV, but with an ε₂ of 42 that is too damped to count as a plasmon. The lowest zero that is sharp, or has little loss, is the plasmon at 10.37 eV.", "Up to 8 eV, the mean ε₂ of the transitions between bands has a local peak of 3.8 at 5.2 eV. For light polarised in the direction in which the crystal conducts best, the ε₂ of the transitions between bands is already over 1 at 0.3 eV, the lowest energy that is looked at, so no onset is given. A clear window, in which it stays under 1 just above the plasmon, is looked for only where the plasmon lies under 5 eV.", "At 633 nm, by axis, ε is −8.9 + 8.6i nearly perpendicular to the bc plane, −5.7 + 9.7i along b and −5.6 + 17i at 9° from c. Depending on the polarisation, the reflectance runs from 57 to 67%, a contrast of 10 points.", "Between 0.5 and 5 eV, a small sphere of it in water absorbs with its most prominent peak at 3.99 eV, where its cross-section for each volume is 85 μm² per μm³ and ε is −2.6 + 2.7i for the polarisation that absorbs most. The sphere's plasmon needs ε₁ near −3.5 and a small ε₂.", "From 3.74 eV to 5.33 eV, ε₁ is negative for one polarisation and positive for another, and that is the widest of several such stretches. But to count as hyperbolic it has to be larger in size than ε₂ in both, and no such range is 0.05 eV wide. Within that stretch it comes nearest at 4.61 eV, where ε is −0.59 + 2.4i at 27° from c and 0.82 + 3.4i along b."]}, "run_times": {"this_property": ["r²SCAN single point with independent-particle optics (11 atoms, 200 k-points, 100-point k-mesh for the optics, 201 bands, k·p interpolation between the k-points): 70 s on 16 vCPUs (AMD EPYC)."]}}